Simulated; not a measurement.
{"formula": "Cs5ScO4", "space_group": "Pmmn", "property": "relaxed structure and formation energy", "method": {"name": "r²SCAN+rVV10", "program": "dft"}, "notes": ["A learned potential took the relaxation's first steps, and DFT finished it. No distortion of lower symmetry was looked for, except any that an order of spins or orbitals brings, so the crystal may be unstable against one.", "The hull is built from a list of measured and predicted phases of these elements, in the same method. Most of those were relaxed by a learned potential and then loosely by DFT, which in a few left the potential's cell as it was.", "In our tests the cohesive energies of 22 transition metals missed by 0.4 eV per atom on average, and a compound carries its elements' errors in proportion.", "A label such as Cs1 counts that element's sites, in the structure's order.", "The formation energy is relative to bcc Cs, hcp Sc (ferromagnetic in r²SCAN+rVV10, unlike the real metal; the moments lower that metal by about 40 meV per Sc atom) and O₂ molecules.", "The gap in r²SCAN+rVV10 is typically 20 to 30% too narrow, by our tests."], "values": {"formation_energy_eV_per_atom": -1.903, "energy_above_hull_meV_per_atom": 57, "cohesive_energy_eV_per_atom": 3.85, "band_gap_eV": 1.99, "gap_is_direct": false, "least_direct_gap_eV": 2.07, "density_g_per_cm3": 4.82, "volume_Å3_per_atom": 26.64, "magnetic_order": "none", "dimensions_of_bonding": 3, "is_polar": false, "nearest_neighbours_Å": {"Sc–O": 2.01, "Cs–O": 2.8}, "neighbours": {"Cs1": "4 O (2 at 2.80 and 2 at 3.40 Å, the nearest two 112° apart) [CsO₄, with angles of 103, 112 and 133°]", "Cs2": "4 O at 2.87 to 3.13 Å [CsO₄, with angles of 65 to 136°]", "Sc": "4 O (2 at 2.01 and 2 at 2.02 Å) [ScO₄ tetrahedron, angles 107 to 116°]", "O1": "1 Sc at 2.02 Å and 5 Cs (2 at 2.87, 2 at 2.89 and 1 at 3.40 Å)", "O2": "1 Sc at 2.01 Å and 5 Cs (1 at 2.80, 2 at 3.12 and 2 at 3.13 Å)"}, "shortest_distances_of_other_pairs_Å": {"Cs–Cs": 3.52, "Cs–Sc": 3.68}, "lowest_mixture_of_other_formulas": [{"formula": "Cs8Sc2O7", "space_group": "P2_1/c", "share_of_atoms": 0.85, "formation_energy_eV_per_atom": -2.095, "structure_is_by_analogy": true}, {"formula": "Cs2O", "space_group": "R-3m", "share_of_atoms": 0.15, "formation_energy_eV_per_atom": -1.195, "structure_is_from": "the Materials Project"}], "energy_above_that_mixture_meV_per_atom": 57}, "structure": {"origin_choice": 2, "cell": {"a": 8.054, "b": 9.605, "c": 6.888}, "sites": [["Cs", "2a", 0.25, 0.25, 0.1441], ["Cs", "8g", 0.0114, 0.5627, 0.2604], ["Sc", "2b", 0.25, 0.75, 0.7856], ["O", "4e", 0.25, 0.5746, 0.9472], ["O", "4f", 0.5388, 0.25, 0.37]], "relaxed_in": "r²SCAN+rVV10", "before_relaxation": {"source": "a calculated one from the Alexandria database", "space_group": "Pmmn", "origin_choice": 2, "cell": {"a": 8.339, "b": 9.692, "c": 7.073}, "sites": [["Cs", "2a", 0.25, 0.25, 0.1507], ["Cs", "8g", 0.0087, 0.5593, 0.2584], ["Sc", "2b", 0.25, 0.75, 0.7961], ["O", "4e", 0.25, 0.5721, 0.9517], ["O", "4f", 0.543, 0.25, 0.3555]]}}, "notes_on_the_results": {"notes": ["Another structure of this formula, one built by analogy with a form of Cs₅FeO₄, in space group P2_1/c, lies 51 meV per atom below the crystal. That structure has a formation energy of −1.954 eV per atom and 26.6 Å³ per atom, and is listed with 40 atoms in its primitive cell. On its own mesh of k-points, that structure's gap is 2.4 eV in r²SCAN+rVV10.", "No moments survive from a start with parallel spins.", "The band gap is indirect, from the zone-boundary point k = (0, 0, 0.5) to Γ. The least direct gap lies at Γ. Here k is in the reciprocal axes of the conventional cell."], "on_the_method": {"known_error": "On compounds with a large volume per atom in our tests, it missed measured formation enthalpies by 0.06 eV per atom and volumes by 1.7% on average. Its competing phases and elements may have used any of our builds. Put on one zero, their energies agreed within 0.13 meV per atom in nine of ten, but about one magnetic run in fifty ended in another state."}}, "run_times": {"relaxation_and_ground_state": ["The learned potential PET-MAD, first guess at the structure, which DFT may not use (20 atoms): 17 s on 4 vCPUs (AMD EPYC).", "r²SCAN+rVV10 single point, 2 runs (20 atoms): 11 s (72 k-points) and 17 s (24 k-points, spin-polarised) on 16 vCPUs (Intel Xeon).", "r²SCAN+rVV10 relaxation (20 atoms, 24 k-points, 6 steps): 17 s on 16 vCPUs (Intel Xeon).", "r²SCAN+rVV10 single point with band energies, 2 runs (20 atoms, 24 k-points): 6 s (bands at 20 k-points) and 11 s (bands at 60 k-points) on 16 vCPUs (AMD EPYC).", "Together these used 18 vCPU-minutes."]}}